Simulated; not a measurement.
{"subject": "Diffusion of F along the Σ9 (221)[1-10] symmetric tilt boundary of Mo (bcc)", "series": ["Solutes and the host's own atoms diffusing along the Σ9 (221)[1-10] symmetric tilt boundary of Mo (bcc), in which the moving element changes", "Diffusion of F along grain boundaries of Mo (bcc), in which the boundary changes", "Diffusion of F along the Σ9 (221)[1-10] symmetric tilt boundary of metals, in which the host changes"], "method": "Plane-wave PAW r²SCAN, at a cutoff of 570 eV, with no spin–orbit coupling, zero-point energy, tunnelling or entropy. The periodic cell has 144 sites and one defect, 9.5 Å from its images. Its size is fixed, as are the atoms at its second boundary, 12.9 Å away. The perfect crystal's cell has 128 sites, and meshes that are about as dense. A learned potential proposed the defect's forms and the hops between them, some of several atoms at once, within about 4.5 Å of the boundary. An optimiser of ours then relaxed on r²SCAN's forces the forms that might be lowest, and the forms and saddles of the lowest routes, aiming at 0.03 eV/Å, on 4 k-points and with a Gaussian smearing of 0.25 eV. Those runs had no spin. It passed by those of the host's hops that the potential, corrected by the case's DFT results, put about 0.3 eV or more under their route's top. For some lesser hop it found only a path that stays under the route's top, and no saddle. Hops in which atoms pass from site to site in a ring round the cell were left out. Each relaxed hop was traced from end to end, in steps that move no atom by more than about 1 Å, so a short one may have no points but its ends and its top. No frequencies were calculated. Each energy is a single point on 26 k-points, with a search for lower electronic states, extrapolated from a smearing of 0.15 eV. There the program solves a few k-points and interpolates to the rest, and the search's trials take a coarser mesh. The other methods are such single points on r²SCAN's deciding structures, on 26 k-points, scaled to their own volume of Mo: PBEsol (510 eV, lengths × 0.9932) and RPBE (510 eV, lengths × 1.008). Lengths, charges and moments are r²SCAN's. A route is a chain of hops that carries F on without end, at least partly along the named direction, and its migration barrier is its highest point over that defect's lowest form. A guest and its vacancy or extra atom travel together, within about half the cell's width, so routes on which they part are left out. Each activation energy counts from the lowest state in its own cell, so where the boundary binds the mover it can have a higher one than the crystal and still carry more. An activation energy adds the cost of forming that defect from the lowest state of F in the same cell, with the host's atoms taken from or given to the perfect crystal.", "known_errors": "In random cases without a gap, a second search, twice as hard and on another potential, changed the easiest direction's value by 0.03 eV on average (2% of the mean value), and by over 0.1 eV in 4 of 32, and the other direction's by 0.02 eV on average (1% of the mean value), and by over 0.1 eV in 3 of 32. In tests, mostly of metals' grain boundaries, a new search in a cell of about twice the area changed the easiest direction's value by 0.15 eV on average (8% of the mean value), and by over 0.1 eV in 7 of 12, and the other direction's by 0.13 eV on average (6% of the mean value), and by over 0.1 eV in 3 of 11. One ordered boundary or interface at 0 K isn't a real one, which is more disordered and has many routes.", "lab_check": "This sort missed its lab check, of activation energies in metals. Differences between guests in one metal were off by 0.41 eV, or 148% of their measured size. Differences between metals' self-diffusion were off by 0.50 eV, or 54% of their measured size. Most guests' measurements are of the triple product, which includes segregation, and were compared with the route's top over the guest in the perfect crystal. The median of three of our higher-energy boundaries stood for a polycrystal. Each was taken in its easiest direction, though a real polycrystal needs the harder ones too.", "clean_boundary": {"method": "r²SCAN", "crystal": "bcc", "sigma": 9, "disorientation_deg": 38.94, "energy_J_m2": 2.258, "excess_volume_A": 0.25, "work_of_separation_J_m2": 4.32, "roomiest_hole_radius_A": 2.11, "roomiest_hole_radius_in_the_bulk_A": 1.76, "repeat_in_coincidence_cells": 1, "found_by": "A search of 2,427 trials on interatomic potentials, ranked by the learned PET-MAD, varied the grains' slide, the boundary's number of atoms and its repeat, at the crystal's composition. r²SCAN relaxed the lowest candidates, and this is the lowest of those that ended soundly, or the simplest that ties with it. Another form lies within 3% of its energy."}, "doubts": ["Some of these results are doubtful; see the notes after them."], "in_the_perfect_crystal": [{"defect": "F on a site", "searched": {"PET-MAD": {"starts": 5, "forms": 1}, "r²SCAN": {"forms": 1}}, "forms": [{"form": "A", "F": {"neighbours_A": {"Mo": [2.16, 2.32, 2.32, 2.33, 2.33]}, "next_atom_beyond_those_A": 3.35, "Voronoi_volume_A3": 14.7, "from_the_nearest_Mo_site_A": 1.08, "Bader_charge_e": -0.79}, "over_the_lowest_form_eV": {"r²SCAN": 0.0}}], "lowest_form_over_the_lowest_state_of_F_here_eV": {"r²SCAN": 0.0, "PBEsol": 0.0, "RPBE": 0.0}}, {"defect": "F in place of Mo, with one Mo vacancy", "not_calculated": "The learned potential put this defect's forms, and any routes that it found, over 1 eV above another's."}, {"defect": "F as an interstitial", "searched": {"PET-MAD": {"starts": 18, "forms": 1, "paths": 12}, "r²SCAN": {"forms": 1, "paths": 4}}, "forms": [{"form": "A", "F": {"neighbours_A": {"Mo": [2.03, 2.03, 2.03, 2.04]}, "next_atom_beyond_those_A": 2.9, "Voronoi_volume_A3": 11.0, "Bader_charge_e": -0.82}, "over_the_lowest_form_eV": {"r²SCAN": 0.0}}], "lowest_form_over_the_lowest_state_of_F_here_eV": {"r²SCAN": 0.35, "PBEsol": 0.41, "RPBE": 0.51}, "main_hops": [{"hop": 1, "between_forms": ["A", "A"], "atoms_that_move_A": [["F", 1.58]], "F_at_the_top": {"neighbours_A": {"Mo": [1.99, 1.99, 2.07, 2.35, 2.36]}, "next_atom_beyond_those_A": 2.78, "Voronoi_volume_A3": 11.0, "Bader_charge_e": -0.83}, "top_over_its_two_ends_eV": {"r²SCAN": [0.22, 0.22]}, "top_over_the_lowest_form_eV": {"r²SCAN": 0.22}}], "lowest_route_in_any_direction": {"hops_in_a_repeat": 2, "repeat_A": 3.15, "highest_hop": 1, "migration_barrier_eV": {"r²SCAN": 0.22, "PBEsol": 0.24, "RPBE": 0.21}}}], "at_the_boundary": [{"defect": "F on a site", "searched": {"PET-MAD": {"starts": 33, "forms": 16}, "r²SCAN": {"forms": 1}}, "forms": [{"form": "A", "F": {"height_A": 1.82, "neighbours_A": {"Mo": [2.25, 2.26, 2.28, 2.28, 2.51]}, "next_atom_beyond_those_A": 3.33, "Voronoi_volume_A3": 14.9, "from_the_nearest_Mo_site_A": 0.84, "Bader_charge_e": -0.82}, "over_the_lowest_form_eV": {"r²SCAN": 0.0}}], "lowest_form_over_the_lowest_state_of_F_here_eV": {"r²SCAN": 0.19, "PBEsol": 0.26, "RPBE": 0.2}}, {"defect": "F in place of Mo, with one Mo vacancy", "searched": {"PET-MAD": {"starts": 292, "forms": 306, "paths": 1134}, "r²SCAN": {"forms": 40, "paths": 23, "further_tops_looked_at": 36}}, "forms": [{"form": "A", "F": {"height_A": 1.86, "neighbours_A": {"Mo": [2.23, 2.27, 2.29, 2.31, 2.42]}, "next_atom_beyond_those_A": 3.35, "Voronoi_volume_A3": 14.7, "from_the_nearest_Mo_site_A": 0.82, "Bader_charge_e": -0.82}, "emptiest_Mo_site_before_it_was_emptied": {"height_A": 0.53, "neighbours_A": {"Mo": [2.41, 2.46, 2.58, 2.69, 2.69, 2.8, 2.93, 2.93, 2.93, 2.93, 3.06]}, "next_atom_beyond_those_A": 4.08, "Voronoi_volume_A3": 14.9}, "nearest_atom_to_that_site_now_A": 1.95, "F_to_that_A": 5.25, "over_the_lowest_form_eV": {"r²SCAN": 0.0}}, {"form": "B", "F": {"height_A": 1.9, "neighbours_A": {"Mo": [2.24, 2.27, 2.31, 2.42, 2.52]}, "next_atom_beyond_those_A": 3.31, "Voronoi_volume_A3": 15.0, "from_the_nearest_Mo_site_A": 0.81, "Bader_charge_e": -0.82}, "emptiest_Mo_site_before_it_was_emptied": {"height_A": 2.21, "neighbours_A": {"Mo": [2.59, 2.68, 2.68, 2.72, 2.72, 2.72, 2.73, 2.82, 3.14, 3.16, 3.16, 3.24]}, "next_atom_beyond_those_A": 4.01, "Voronoi_volume_A3": 16.0}, "nearest_atom_to_that_site_now_A": 1.59, "F_to_that_A": 6.06, "host_atoms_well_off_their_sites": 2, "over_the_lowest_form_eV": {"r²SCAN": 0.01}}, {"form": "C", "F": {"height_A": 0.35, "neighbours_A": {"Mo": [2.18, 2.19, 2.31, 2.37, 2.39]}, "next_atom_beyond_those_A": 3.42, "Voronoi_volume_A3": 14.7, "from_the_nearest_Mo_site_A": 1.24, "Bader_charge_e": -0.82}, "emptiest_Mo_site_before_it_was_emptied": {"height_A": 0.53, "neighbours_A": {"Mo": [2.41, 2.46, 2.58, 2.69, 2.69, 2.8, 2.93, 2.93, 2.93, 2.93, 3.06]}, "next_atom_beyond_those_A": 4.08, "Voronoi_volume_A3": 14.9}, "nearest_atom_to_that_site_now_A": 1.94, "F_to_that_A": 4.67, "over_the_lowest_form_eV": {"r²SCAN": 0.08}}, {"form": "D", "F": {"height_A": 1.86, "neighbours_A": {"Mo": [2.24, 2.24, 2.25, 2.41, 2.42]}, "next_atom_beyond_those_A": 3.35, "Voronoi_volume_A3": 14.8, "from_the_nearest_Mo_site_A": 0.77, "Bader_charge_e": -0.81}, "emptiest_Mo_site_before_it_was_emptied": {"height_A": 1.8, "neighbours_A": {"Mo": [2.41, 2.61, 2.68, 2.68, 2.72, 2.84, 2.84, 3.04, 3.08, 3.08]}, "next_atom_beyond_those_A": 3.26, "Voronoi_volume_A3": 16.2}, "nearest_atom_to_that_site_now_A": 1.73, "F_to_that_A": 4.55, "over_the_lowest_form_eV": {"r²SCAN": 0.2}}, {"form": "E", "F": {"height_A": 1.7, "neighbours_A": {"Mo": [2.29, 2.29, 2.32, 2.37, 2.59, 2.75]}, "next_atom_beyond_those_A": 2.87, "Voronoi_volume_A3": 14.4, "from_the_nearest_Mo_site_A": 1.4, "Bader_charge_e": -0.82}, "emptiest_Mo_site_before_it_was_emptied": {"height_A": 2.21, "neighbours_A": {"Mo": [2.59, 2.68, 2.68, 2.72, 2.72, 2.72, 2.73, 2.82, 3.14, 3.16, 3.16, 3.24]}, "next_atom_beyond_those_A": 4.01, "Voronoi_volume_A3": 16.0}, "nearest_atom_to_that_site_now_A": 1.45, "F_to_that_A": 4.0, "host_atoms_well_off_their_sites": 3, "over_the_lowest_form_eV": {"r²SCAN": 0.89}}, {"form": "F", "F": {"height_A": 1.89, "neighbours_A": {"Mo": [2.25, 2.27, 2.3, 2.32, 2.36]}, "next_atom_beyond_those_A": 2.91, "Voronoi_volume_A3": 13.6, "from_the_nearest_Mo_site_A": 1.21, "Bader_charge_e": -0.83}, "emptiest_Mo_site_before_it_was_emptied": {"height_A": 2.21, "neighbours_A": {"Mo": [2.59, 2.68, 2.68, 2.72, 2.72, 2.72, 2.73, 2.82, 3.14, 3.16, 3.16, 3.24]}, "next_atom_beyond_those_A": 4.01, "Voronoi_volume_A3": 16.0}, "nearest_atom_to_that_site_now_A": 1.46, "F_to_that_A": 2.53, "host_atoms_well_off_their_sites": 3, "over_the_lowest_form_eV": {"r²SCAN": 1.02}}, {"form": "G", "F": {"height_A": 2.4, "neighbours_A": {"Mo": [2.14, 2.15, 2.28, 2.31]}, "next_atom_beyond_those_A": 2.67, "Voronoi_volume_A3": 14.0, "from_the_nearest_Mo_site_A": 0.95, "Bader_charge_e": -0.82}, "emptiest_Mo_site_before_it_was_emptied": {"height_A": 1.8, "neighbours_A": {"Mo": [2.41, 2.61, 2.68, 2.68, 2.72, 2.84, 2.84, 3.04, 3.08, 3.08]}, "next_atom_beyond_those_A": 3.26, "Voronoi_volume_A3": 16.2}, "nearest_atom_to_that_site_now_A": 1.8, "F_to_that_A": 5.14, "host_atoms_well_off_their_sites": 3, "over_the_lowest_form_eV": {"r²SCAN": 1.15}}], "lowest_form_over_the_lowest_state_of_F_here_eV": {"r²SCAN": 0.57, "PBEsol": 0.51, "RPBE": 0.41}, "main_hops": [{"hop": 1, "between_forms": ["F", "E"], "atoms_that_move_A": [["F", 2.39], ["Mo", 1.3]], "F_at_the_top": {"height_A": 2.5, "neighbours_A": {"Mo": [2.12, 2.21, 2.21, 2.54, 2.55, 2.71]}, "next_atom_beyond_those_A": 3.43, "Voronoi_volume_A3": 14.3, "Bader_charge_e": -0.83}, "top_over_its_two_ends_eV": {"r²SCAN": [0.3, 0.42]}, "top_over_the_lowest_form_eV": {"r²SCAN": 1.31}}, {"hop": 2, "between_forms": ["one that isn't listed", "D"], "atoms_that_move_A": [["F", 2.69], ["Mo", 1.22]], "F_at_the_top": {"height_A": 1.21, "neighbours_A": {"Mo": [2.09, 2.13]}, "next_atom_beyond_those_A": 2.45, "Voronoi_volume_A3": 13.4, "Bader_charge_e": -0.81}, "top_over_the_lowest_form_eV": {"r²SCAN": 2.01}}, {"hop": 3, "between_forms": ["G", "D"], "atoms_that_move_A": [["Mo", 2.54], ["Mo", 1.97], ["Mo", 1.7], ["F", 1.43], ["Mo", 1.22]], "F_at_the_top": {"height_A": 2.27, "neighbours_A": {"Mo": [2.21, 2.22, 2.31, 2.48, 2.5]}, "next_atom_beyond_those_A": 2.82, "Voronoi_volume_A3": 14.2, "Bader_charge_e": -0.82}, "top_over_its_two_ends_eV": {"r²SCAN": [0.91, 1.86]}, "top_over_the_lowest_form_eV": {"r²SCAN": 2.06}}], "lowest_route_along_[1-10]": {"hops_in_a_repeat": 5, "repeat_A": {"[1-10]": 4.46, "[11-4]": 0.0}, "highest_hop": 1, "migration_barrier_eV": {"r²SCAN": 1.31, "PBEsol": 1.48, "RPBE": 1.32}}, "lowest_route_along_[11-4]": {"highest_hop": 3, "migration_barrier_eV": {"r²SCAN": 2.06, "PBEsol": 2.17, "RPBE": 1.99}}}, {"defect": "F as an interstitial", "searched": {"PET-MAD": {"starts": 123, "forms": 34, "paths": 1412}, "r²SCAN": {"forms": 24, "paths": 21, "further_tops_looked_at": 144}}, "forms": [{"form": "A", "F": {"height_A": 1.66, "neighbours_A": {"Mo": [2.19, 2.2, 2.26, 2.31, 2.32]}, "next_atom_beyond_those_A": 3.33, "Voronoi_volume_A3": 13.8, "Bader_charge_e": -0.81}, "host_atoms_well_off_their_sites": 1, "over_the_lowest_form_eV": {"r²SCAN": 0.0}}, {"form": "B", "F": {"height_A": 0.61, "neighbours_A": {"Mo": [2.17, 2.17, 2.23, 2.31, 2.32]}, "next_atom_beyond_those_A": 3.33, "Voronoi_volume_A3": 13.7, "Bader_charge_e": -0.81}, "over_the_lowest_form_eV": {"r²SCAN": 0.12}}, {"form": "C", "F": {"height_A": 0.69, "neighbours_A": {"Mo": [2.2, 2.23, 2.23, 2.26, 2.51, 2.54]}, "next_atom_beyond_those_A": 3.03, "Voronoi_volume_A3": 12.8, "Bader_charge_e": -0.83}, "over_the_lowest_form_eV": {"r²SCAN": 0.45}}, {"form": "D", "F": {"height_A": 1.84, "neighbours_A": {"Mo": [2.11, 2.13, 2.21, 2.34, 2.36]}, "next_atom_beyond_those_A": 2.92, "Voronoi_volume_A3": 12.5, "Bader_charge_e": -0.82}, "host_atoms_well_off_their_sites": 1, "over_the_lowest_form_eV": {"r²SCAN": 1.1}}, {"form": "E", "F": {"height_A": 0.87, "neighbours_A": {"Mo": [2.11, 2.13, 2.16, 2.19, 2.2]}, "next_atom_beyond_those_A": 3.05, "Voronoi_volume_A3": 12.1, "Bader_charge_e": -0.82}, "over_the_lowest_form_eV": {"r²SCAN": 1.22}}, {"form": "F", "F": {"height_A": 2.19, "neighbours_A": {"Mo": [2.12, 2.13, 2.14, 2.22]}, "next_atom_beyond_those_A": 2.56, "Voronoi_volume_A3": 12.4, "Bader_charge_e": -0.82}, "host_atoms_well_off_their_sites": 1, "over_the_lowest_form_eV": {"r²SCAN": 1.34}}], "lowest_form_over_the_lowest_state_of_F_here_eV": {"r²SCAN": 0.0, "PBEsol": 0.0, "RPBE": 0.0}, "main_hops": [{"hop": 1, "between_forms": ["C", "B"], "atoms_that_move_A": [["F", 1.61]], "F_at_the_top": {"height_A": 0.7, "neighbours_A": {"Mo": [2.11, 2.19, 2.2]}, "next_atom_beyond_those_A": 2.64, "Voronoi_volume_A3": 13.6, "Bader_charge_e": -0.82}, "top_over_its_two_ends_eV": {"r²SCAN": [0.23, 0.56]}, "top_over_the_lowest_form_eV": {"r²SCAN": 0.68}}, {"hop": 2, "between_forms": ["C", "E"], "atoms_that_move_A": [["F", 2.08]], "F_at_the_top": {"height_A": 0.76, "neighbours_A": {"Mo": [2.04, 2.06, 2.12, 2.15]}, "next_atom_beyond_those_A": 2.69, "Voronoi_volume_A3": 12.8, "Bader_charge_e": -0.82}, "top_over_its_two_ends_eV": {"r²SCAN": [0.96, 0.19]}, "top_over_the_lowest_form_eV": {"r²SCAN": 1.41}}, {"hop": 3, "between_forms": ["E", "D"], "atoms_that_move_A": [["F", 1.26]], "F_at_the_top": {"height_A": 1.32, "neighbours_A": {"Mo": [2.09, 2.17, 2.17, 2.36, 2.65, 2.67, 2.7]}, "next_atom_beyond_those_A": 3.22, "Voronoi_volume_A3": 12.5, "Bader_charge_e": -0.83}, "top_over_its_two_ends_eV": {"r²SCAN": [0.23, 0.34]}, "top_over_the_lowest_form_eV": {"r²SCAN": 1.45}}, {"hop": 4, "between_forms": ["D", "F"], "atoms_that_move_A": [["F", 1.46]], "F_at_the_top": {"height_A": 2.0, "neighbours_A": {"Mo": [2.1, 2.15, 2.16, 2.42, 2.54]}, "next_atom_beyond_those_A": 2.98, "Voronoi_volume_A3": 12.8, "Bader_charge_e": -0.82}, "top_over_its_two_ends_eV": {"r²SCAN": [0.48, 0.25]}, "top_over_the_lowest_form_eV": {"r²SCAN": 1.59}}, {"hop": 5, "between_forms": ["F", "B"], "atoms_that_move_A": [["F", 2.36], ["Mo", 1.29]], "F_at_the_top": {"height_A": 1.77, "neighbours_A": {"Mo": [2.03, 2.08, 2.1]}, "next_atom_beyond_those_A": 2.57, "Voronoi_volume_A3": 13.4, "Bader_charge_e": -0.82}, "top_over_its_two_ends_eV": {"r²SCAN": [0.59, 1.81]}, "top_over_the_lowest_form_eV": {"r²SCAN": 1.93}}], "lowest_route_along_[1-10]": {"hops_in_a_repeat": 6, "repeat_A": {"[1-10]": 4.46, "[11-4]": 0.0}, "highest_hop": 3, "migration_barrier_eV": {"r²SCAN": 1.45, "PBEsol": 1.54, "RPBE": 1.42}}, "lowest_route_along_[11-4]": {"hops_in_a_repeat": 5, "repeat_A": {"[1-10]": 2.23, "[11-4]": 6.68}, "highest_hop": 5, "migration_barrier_eV": {"r²SCAN": 1.93, "PBEsol": 2.01, "RPBE": 1.81}}}], "result": {"in the perfect crystal": {"carried_in_r²SCAN_by": "F as an interstitial", "activation_energy_eV": {"r²SCAN": 0.57, "PBEsol": 0.65, "RPBE": 0.71}}, "along [1-10]": {"carried_in_r²SCAN_by": "F as an interstitial", "activation_energy_eV": {"r²SCAN": 1.45, "PBEsol": 1.54, "RPBE": 1.42}}, "along [11-4]": {"carried_in_r²SCAN_by": "F as an interstitial", "activation_energy_eV": {"r²SCAN": 1.93, "PBEsol": 2.01, "RPBE": 1.81}}, "segregation_energy_eV_negative_if_bound": {"r²SCAN": -2.93, "PBEsol": -2.8, "RPBE": -2.63}, "easiest_top_over_the_lowest_state_in_the_perfect_crystal_eV": {"r²SCAN": -1.48, "PBEsol": -1.26, "RPBE": -1.21}, "easiest_direction_less_the_perfect_crystal_eV": {"r²SCAN": 0.88, "PBEsol": 0.88, "RPBE": 0.71}, "agreement": "The methods agree on the sign. In r²SCAN, PBEsol and RPBE the activation energy is higher along the boundary. They span 0.17 eV, or 19% of the largest.", "with_the_segregation_energy_counted": {"about": "That difference plus the segregation energy is the change in the activation energy of the flux of F, while it's dilute and in equilibrium with the perfect crystal. A strongly bound one soon fills its sites, and then gains less.", "easiest_direction_less_the_perfect_crystal_eV": {"r²SCAN": -2.05, "PBEsol": -1.91, "RPBE": -1.92}, "agreement": "The methods agree on the sign. In r²SCAN, PBEsol and RPBE that flux has a lower activation energy along the boundary. They span 0.14 eV, or 7% of the largest."}, "log10_rates": {"about": "The common logarithm of (kT/h) exp(−E/kT), per second, with that activation energy as E. The prefactor is assumed, and entropies and correlation are left out, so it may be off by a few powers of ten.", "at_100_C": {"easiest direction": {"r²SCAN": -6.7, "PBEsol": -7.9, "RPBE": -6.3, "spread": 1.6}, "perfect crystal": {"r²SCAN": 5.2, "PBEsol": 4.1, "RPBE": 3.3, "spread": 1.9}}, "at_400_C": {"easiest direction": {"r²SCAN": 2.3, "PBEsol": 1.6, "RPBE": 2.5, "spread": 0.9}, "perfect crystal": {"r²SCAN": 8.9, "PBEsol": 8.3, "RPBE": 7.8, "spread": 1.1}}}}, "structures": {"of": "F as an interstitial, at the boundary, relaxed in r²SCAN", "cell_A": [[6.6838, 6.6838, 0.0], [-6.6838, 6.6838, 0.0], [0.0, 0.0, 25.7116]], "boundary_at_z_A": 12.86, "symbols": "Mo Mo Mo Mo Mo Mo Mo Mo Mo Mo Mo Mo Mo Mo Mo Mo Mo Mo Mo Mo Mo Mo Mo Mo Mo Mo Mo Mo Mo Mo Mo Mo Mo Mo Mo Mo Mo Mo Mo Mo Mo Mo Mo Mo Mo Mo Mo Mo Mo Mo Mo Mo Mo Mo Mo Mo Mo Mo Mo Mo Mo Mo Mo Mo Mo Mo Mo Mo Mo Mo Mo Mo Mo Mo Mo Mo Mo Mo Mo Mo Mo Mo Mo Mo Mo Mo Mo Mo Mo Mo Mo Mo Mo Mo Mo Mo Mo Mo Mo Mo Mo Mo Mo Mo Mo Mo Mo Mo Mo Mo Mo Mo Mo Mo Mo Mo Mo Mo Mo Mo Mo Mo Mo Mo Mo Mo Mo Mo Mo Mo Mo Mo Mo Mo Mo Mo Mo Mo Mo Mo Mo Mo Mo Mo F", "lowest_form_A": [[-0.0, 12.56, 0.52], [2.23, 11.04, 0.55], [-0.0, 9.53, 0.97], [2.23, 8.12, 1.78], [-0.0, 11.94, 23.91], [-0.0, 6.87, 24.62], [2.23, 8.35, 24.92], [2.23, 5.87, 0.52], [4.46, 4.36, 0.55], [2.23, 2.85, 0.97], [4.46, 1.44, 1.78], [2.23, 5.26, 23.91], [2.23, 0.19, 24.62], [4.46, 1.66, 24.92], [4.46, 12.56, 0.52], [6.68, 11.04, 0.55], [4.46, 9.53, 0.97], [6.68, 8.12, 1.78], [4.46, 11.94, 23.91], [4.46, 6.87, 24.62], [6.68, 8.35, 24.92], [2.23, 13.3, 2.27], [-0.0, 11.74, 2.83], [2.23, 10.29, 3.24], [0.0, 8.81, 3.8], [2.22, 7.34, 4.35], [2.23, 12.53, 4.86], [0.0, 11.04, 5.37], [2.23, 9.56, 5.91], [-0.0, 8.07, 6.43], [0.0, 13.27, 6.95], [2.22, 11.78, 7.48], [-0.0, 10.3, 7.99], [2.24, 8.82, 8.51], [-0.01, 7.33, 9.05], [0.01, 12.53, 9.56], [2.23, 11.05, 10.12], [0.03, 9.56, 10.61], [2.22, 8.15, 11.05], [2.24, 13.22, 11.72], [0.01, 11.75, 12.05], [2.26, 7.44, 13.38], [0.02, 8.94, 13.37], [2.2, 10.5, 13.86], [0.06, 11.83, 14.69], [0.02, 6.71, 15.13], [2.25, 8.29, 15.71], [0.03, 9.7, 16.16], [2.24, 11.22, 16.69], [0.01, 12.69, 17.25], [0.01, 7.51, 17.75], [2.23, 9.01, 18.27], [0.01, 10.49, 18.8], [2.24, 11.98, 19.31], [2.23, 6.78, 19.85], [0.0, 8.27, 20.37], [2.23, 9.77, 20.88], [0.0, 11.24, 21.4], [2.23, 12.75, 21.95], [2.23, 7.54, 22.46], [-0.0, 9.02, 23.02], [2.23, 10.51, 23.5], [4.46, 6.62, 2.27], [2.23, 5.06, 2.83], [4.46, 3.61, 3.24], [2.23, 2.13, 3.8], [4.46, 0.66, 4.36], [4.46, 5.84, 4.86], [2.22, 4.35, 5.37], [4.46, 2.87, 5.9], [2.23, 1.39, 6.43], [2.22, 6.59, 6.95], [4.46, 5.1, 7.47], [2.23, 3.61, 7.99], [4.46, 2.13, 8.52], [2.24, 0.64, 9.05], [2.22, 5.85, 9.56], [4.46, 4.37, 10.09], [2.2, 2.87, 10.61], [4.46, 1.44, 11.06], [4.46, 6.6, 11.66], [2.22, 5.07, 12.05], [4.46, 0.75, 13.42], [2.21, 2.25, 13.37], [4.46, 3.66, 12.63], [2.17, 5.15, 14.68], [2.21, 0.02, 15.13], [4.46, 1.63, 15.72], [2.2, 3.01, 16.16], [4.46, 4.5, 16.75], [2.22, 6.0, 17.25], [2.22, 0.82, 17.75], [4.46, 2.32, 18.27], [2.22, 3.8, 18.8], [4.46, 5.29, 19.32], [4.46, 0.1, 19.84], [2.23, 1.59, 20.37], [4.46, 3.08, 20.88], [2.23, 4.56, 21.4], [4.46, 6.06, 21.95], [4.46, 0.86, 22.45], [2.23, 2.34, 23.02], [4.46, 3.82, 23.5], [6.68, 13.3, 2.27], [4.46, 11.74, 2.83], [6.68, 10.29, 3.24], [4.46, 8.81, 3.79], [6.69, 7.34, 4.35], [6.68, 12.53, 4.86], [4.46, 11.04, 5.38], [6.68, 9.56, 5.9], [4.46, 8.08, 6.42], [4.46, 13.27, 6.96], [6.69, 11.78, 7.48], [4.46, 10.3, 8.0], [6.68, 8.82, 8.51], [4.46, 7.33, 9.04], [4.46, 12.52, 9.57], [6.68, 11.05, 10.12], [4.46, 9.57, 10.62], [6.69, 8.15, 11.05], [6.68, 13.22, 11.72], [4.46, 11.72, 12.05], [6.65, 7.44, 13.38], [4.46, 8.99, 13.39], [6.71, 10.5, 13.86], [4.46, 11.88, 14.65], [4.46, 6.88, 15.24], [6.66, 8.29, 15.71], [4.46, 9.78, 16.14], [6.67, 11.22, 16.68], [4.46, 12.72, 17.22], [4.46, 7.51, 17.76], [6.68, 9.01, 18.27], [4.46, 10.49, 18.8], [6.67, 11.98, 19.31], [6.68, 6.78, 19.85], [4.46, 8.27, 20.38], [6.68, 9.77, 20.88], [4.46, 11.24, 21.4], [6.68, 12.74, 21.95], [6.68, 7.54, 22.46], [4.46, 9.02, 23.02], [6.68, 10.51, 23.5], [4.46, 4.82, 14.51]], "top_of_the_easiest_route_A": [[0.0, 12.56, 0.52], [2.23, 11.04, 0.55], [0.0, 9.53, 0.97], [2.23, 8.12, 1.78], [0.0, 11.94, 23.91], [0.0, 6.87, 24.62], [2.23, 8.35, 24.92], [2.23, 5.87, 0.52], [4.46, 4.36, 0.55], [2.23, 2.85, 0.97], [4.46, 1.44, 1.78], [2.23, 5.26, 23.91], [2.23, 0.19, 24.62], [4.46, 1.66, 24.92], [4.46, 12.56, 0.52], [6.68, 11.04, 0.55], [4.46, 9.53, 0.97], [6.68, 8.12, 1.78], [4.46, 11.94, 23.91], [4.46, 6.87, 24.62], [6.68, 8.35, 24.92], [2.22, 13.3, 2.27], [-0.01, 11.74, 2.83], [2.22, 10.29, 3.24], [-0.01, 8.81, 3.79], [2.21, 7.35, 4.35], [2.22, 12.52, 4.86], [-0.02, 11.04, 5.37], [2.21, 9.56, 5.9], [-0.02, 8.07, 6.42], [-0.03, 13.26, 6.95], [2.21, 11.78, 7.48], [-0.02, 10.29, 7.99], [2.19, 8.83, 8.51], [-0.02, 7.31, 9.04], [-0.02, 12.51, 9.57], [2.2, 11.09, 10.19], [-0.03, 9.53, 10.6], [2.2, 8.14, 11.04], [2.34, 12.69, 12.56], [-0.06, 11.62, 12.07], [2.25, 7.46, 13.39], [0.01, 8.99, 13.42], [2.26, 10.48, 13.93], [0.04, 11.9, 14.68], [0.03, 6.73, 15.15], [2.25, 8.29, 15.72], [0.02, 9.74, 16.13], [2.26, 11.22, 16.7], [0.02, 12.7, 17.25], [0.02, 7.52, 17.76], [2.25, 9.01, 18.27], [0.02, 10.5, 18.8], [2.24, 11.98, 19.32], [2.24, 6.8, 19.85], [0.02, 8.28, 20.37], [2.24, 9.77, 20.89], [0.01, 11.24, 21.4], [2.24, 12.75, 21.95], [2.24, 7.54, 22.46], [0.01, 9.02, 23.02], [2.23, 10.51, 23.5], [4.45, 6.62, 2.27], [2.22, 5.05, 2.83], [4.45, 3.61, 3.24], [2.22, 2.13, 3.79], [4.44, 0.66, 4.36], [4.44, 5.84, 4.86], [2.21, 4.35, 5.37], [4.44, 2.86, 5.91], [2.21, 1.38, 6.43], [2.2, 6.58, 6.94], [4.44, 5.1, 7.48], [2.2, 3.61, 7.99], [4.43, 2.12, 8.51], [2.21, 0.61, 8.97], [2.2, 5.87, 9.55], [4.42, 4.37, 10.11], [2.22, 3.0, 10.56], [4.52, 1.47, 11.02], [4.44, 6.52, 11.7], [2.2, 5.08, 12.07], [4.51, 0.8, 13.37], [2.3, 2.39, 13.52], [4.46, 3.82, 13.9], [2.26, 5.24, 14.68], [2.26, 0.06, 15.2], [4.49, 1.61, 15.72], [2.26, 3.06, 16.14], [4.48, 4.55, 16.69], [2.25, 6.02, 17.24], [2.25, 0.84, 17.76], [4.47, 2.33, 18.27], [2.25, 3.82, 18.8], [4.47, 5.3, 19.32], [4.47, 0.11, 19.85], [2.24, 1.59, 20.37], [4.47, 3.08, 20.89], [2.24, 4.56, 21.4], [4.46, 6.06, 21.95], [4.46, 0.86, 22.46], [2.23, 2.34, 23.02], [4.46, 3.82, 23.5], [6.68, 13.3, 2.27], [4.44, 11.74, 2.83], [6.67, 10.29, 3.24], [4.45, 8.81, 3.79], [6.68, 7.34, 4.36], [6.67, 12.52, 4.86], [4.44, 11.04, 5.37], [6.67, 9.55, 5.91], [4.43, 8.07, 6.42], [4.45, 13.26, 6.96], [6.66, 11.78, 7.48], [4.43, 10.3, 7.99], [6.66, 8.81, 8.5], [4.4, 7.31, 9.02], [4.41, 12.53, 9.61], [6.67, 11.04, 10.12], [4.4, 9.52, 10.57], [6.48, 8.1, 11.0], [6.68, 13.2, 11.72], [4.55, 11.55, 12.1], [6.7, 7.44, 13.39], [4.5, 8.97, 13.43], [6.74, 10.49, 13.9], [4.5, 11.91, 14.69], [4.5, 6.74, 15.14], [6.71, 8.3, 15.71], [4.48, 9.74, 16.13], [6.72, 11.23, 16.69], [4.48, 12.7, 17.25], [4.49, 7.52, 17.75], [6.71, 9.02, 18.27], [4.48, 10.5, 18.8], [6.7, 11.98, 19.32], [6.7, 6.79, 19.85], [4.47, 8.28, 20.37], [6.7, 9.77, 20.89], [4.47, 11.24, 21.4], [6.69, 12.75, 21.95], [6.69, 7.54, 22.46], [4.46, 9.02, 23.02], [6.69, 10.51, 23.5], [1.88, 1.18, 11.53]]}, "notes_on_the_results": {"doubts": ["For F in place of Mo, with one Mo vacancy, at the boundary: at its highest point along [11-4] the two sides have sheared by 0.4 Å, which one defect couldn't do to a wide boundary, so that barrier may depend on the cell's width.", "For F in place of Mo, with one Mo vacancy, at the boundary: its highest hop along [11-4] moves 5 atoms at once, by 8.9 Å in all, in a cell only 9.5 Å wide, so its barrier may depend on that width."]}, "run_times": ["search for forms and paths on the learned potential PET-MAD, 52 runs (127 to 145 atoms): 2 to 3,077 s each on 8 vCPUs (AMD EPYC, AMD EPYC 9755, Intel Xeon).", "search for forms and paths on the learned potential PET-MAD, 3 runs (143 to 145 atoms): 75 to 4,444 s each on 16 vCPUs (AMD EPYC, AMD EPYC 9755, Intel Xeon).", "force constants on the learned potential PET-MAD, from which DFT's optimiser starts, 47 runs (143 to 145 atoms): 30 to 222 s each on 8 vCPUs (AMD EPYC, AMD EPYC 9755, Intel Xeon).", "r²SCAN relaxations of forms, paths and saddles in the DFT code, 60 runs (143 to 145 atoms): 17 to 420 s each on one H100.", "r²SCAN single point, with a search for lower electronic states, in the DFT code, 22 runs (143 to 145 atoms): 50 to 71 s each on one H100.", "PBEsol stresses of the perfect crystal, for its lattice, in the DFT code (1 atoms): 5 s on 16 vCPUs (AMD EPYC).", "PBEsol single point, with a search for lower electronic states, in the DFT code, 10 runs (143 to 145 atoms): 29 to 34 s each on one H100.", "RPBE stresses of the perfect crystal, for its lattice, in the DFT code (1 atoms): 4 s on 16 vCPUs (AMD EPYC).", "RPBE single point, with a search for lower electronic states, in the DFT code, 10 runs (143 to 145 atoms): 29 to 39 s each on one H100.", "r²SCAN single point, with a search for lower electronic states, in the DFT code, 2 runs (128 to 144 atoms): 310 to 1,841 s each on 16 vCPUs (AMD EPYC, Intel Xeon 6975P-C).", "PBEsol single point, with a search for lower electronic states, in the DFT code, 2 runs (128 to 144 atoms): 219 to 672 s each on 16 vCPUs (AMD EPYC).", "RPBE single point, with a search for lower electronic states, in the DFT code, 2 runs (128 to 144 atoms): 174 to 640 s each on 16 vCPUs (AMD EPYC).", "r²SCAN relaxations of forms, paths and saddles in the DFT code, 5 runs (128 to 129 atoms): 167 to 775 s each on 16 vCPUs (AMD EPYC).", "r²SCAN single point, with a search for lower electronic states, in the DFT code, 3 runs (128 to 129 atoms): 37 to 40 s each on one H200.", "PBEsol single point, with a search for lower electronic states, in the DFT code, 3 runs (128 to 129 atoms): 29 to 32 s each on one H200.", "RPBE single point, with a search for lower electronic states, in the DFT code, 3 runs (128 to 129 atoms): 16 to 25 s each on one H200.", "r²SCAN relaxations of forms, paths and saddles in the DFT code, in which at least one calculation stopped for want of memory, 5 runs: 123 to 433 s each on 8 vCPUs (AMD EPYC).", "r²SCAN relaxations of forms, paths and saddles in the DFT code (129 atoms): 398 s on 32 vCPUs (AMD EPYC)."]}